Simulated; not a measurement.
{"formula": "C6H14O5", "space_group": "P2_1", "property": "electric field gradients and quadrupole couplings", "method": {"name": "r²SCAN+rVV10", "program": "dft", "known_error": "In our tests on 74 crystals, 83 quadrupole couplings of various elements lay typically 10% from the measured ones, and within 25% four times in five, though small ones can be far off."}, "notes": ["The gradients are for atoms at rest. Vzz is the tensor's principal value of largest size. A coupling is the size of eQVzz/h, for the isotope's tabulated quadrupole moment Q (Stone, IAEA, INDC(NDS)-0833, 2021). A site's number counts its element's sites in the structure's order.", "Our tests had no ²H. Where water or a CH₃, NH₃ or NH₄ group turns, a measured coupling is an average, and can be far smaller.", "The remaining notes are on the crystal's structure and ground state.", "In a crystal of molecules, the gap in r²SCAN+rVV10 was typically 35 to 45% narrower than by G₀W₀ in our tests."], "caution": "Some of these results are doubtful; see the notes after them.", "structure": {"cell": {"a": 4.74, "b": 4.731, "c": 16.775, "beta": 94.01}, "sites": [["C", "2a", 0.0802, 0, 0.1321], ["C", "2a", 0.121, 0.8763, 0.2803], ["C", "2a", 0.1621, 0.7742, 0.4282], ["C", "2a", 0.2443, 0.0499, 0.0589], ["C", "2a", 0.2782, 0.9489, 0.2067], ["C", "2a", 0.322, 0.8247, 0.3541], ["H", "2a", -0.0191, 0.0535, 0.2931], ["H", "2a", -0.0061, 0.3719, 0.1804], ["H", "2a", 0.0575, 0.3158, 0.8775], ["H", "2a", 0.0173, 0.9516, 0.4364], ["H", "2a", 0.0352, 0.5813, 0.4214], ["H", "2a", 0.1002, 0.0776, 0.006], ["H", "2a", 0.2063, 0.1233, 0.706], ["H", "2a", 0.3772, 0.2379, 0.0669], ["H", "2a", 0.3808, 0.8691, 0.0485], ["H", "2a", 0.4173, 0.7707, 0.1942], ["H", "2a", 0.4532, 0.9157, 0.5067], ["H", "2a", 0.3939, 0.7002, 0.8074], ["H", "2a", 0.4076, 0.4524, 0.3061], ["H", "2a", 0.4592, 1.0089, 0.3646], ["O", "2a", 0.0391, 0.1287, 0.7384], ["O", "2a", 0.103, 0.7353, 0.8558], ["O", "2a", 0.3499, 0.7369, 0.4974], ["O", "2a", 0.4398, 0.1954, 0.2252], ["O", "2a", 0.4951, 0.0903, 0.6582]], "relaxed_in": "r²SCAN+rVV10", "starting_structure": "a measured one from the Crystallography Open Database"}, "values": {"sites": {"C1": {"Vzz_1e21_V_per_m2": 3.95, "asymmetry": 0.17}, "C2": {"Vzz_1e21_V_per_m2": 3.47, "asymmetry": 0.18}, "C3": {"Vzz_1e21_V_per_m2": 3.66, "asymmetry": 0.21}, "C4": {"Vzz_1e21_V_per_m2": 0.48, "asymmetry": 0.64}, "C5": {"Vzz_1e21_V_per_m2": 3.46, "asymmetry": 0.15}, "C6": {"Vzz_1e21_V_per_m2": 4.0, "asymmetry": 0.14}, "H1": {"Vzz_1e21_V_per_m2": 2.54, "asymmetry": 0.04, "isotope": "2H", "quadrupole_coupling_size_MHz": 0.176, "highest_NQR_line_MHz": 0.134}, "H2": {"Vzz_1e21_V_per_m2": 3.52, "asymmetry": 0.12, "isotope": "2H", "quadrupole_coupling_size_MHz": 0.243, "highest_NQR_line_MHz": 0.19}, "H3": {"Vzz_1e21_V_per_m2": 2.65, "asymmetry": 0.07, "isotope": "2H", "quadrupole_coupling_size_MHz": 0.183, "highest_NQR_line_MHz": 0.141}, "H4": {"Vzz_1e21_V_per_m2": 2.55, "asymmetry": 0.08, "isotope": "2H", "quadrupole_coupling_size_MHz": 0.176, "highest_NQR_line_MHz": 0.135}, "H5": {"Vzz_1e21_V_per_m2": 2.64, "asymmetry": 0.08, "isotope": "2H", "quadrupole_coupling_size_MHz": 0.182, "highest_NQR_line_MHz": 0.14}, "H6": {"Vzz_1e21_V_per_m2": 2.83, "asymmetry": 0.03, "isotope": "2H", "quadrupole_coupling_size_MHz": 0.196, "highest_NQR_line_MHz": 0.148}, "H7": {"Vzz_1e21_V_per_m2": 2.86, "asymmetry": 0.2, "isotope": "2H", "quadrupole_coupling_size_MHz": 0.198, "highest_NQR_line_MHz": 0.158}, "H8": {"Vzz_1e21_V_per_m2": 2.78, "asymmetry": 0.03, "isotope": "2H", "quadrupole_coupling_size_MHz": 0.192, "highest_NQR_line_MHz": 0.146}, "H9": {"Vzz_1e21_V_per_m2": 2.79, "asymmetry": 0.03, "isotope": "2H", "quadrupole_coupling_size_MHz": 0.193, "highest_NQR_line_MHz": 0.146}, "H10": {"Vzz_1e21_V_per_m2": 2.55, "asymmetry": 0.04, "isotope": "2H", "quadrupole_coupling_size_MHz": 0.176, "highest_NQR_line_MHz": 0.134}, "H11": {"Vzz_1e21_V_per_m2": 3.22, "asymmetry": 0.18, "isotope": "2H", "quadrupole_coupling_size_MHz": 0.222, "highest_NQR_line_MHz": 0.177}, "H12": {"Vzz_1e21_V_per_m2": 2.9, "asymmetry": 0.2, "isotope": "2H", "quadrupole_coupling_size_MHz": 0.201, "highest_NQR_line_MHz": 0.16}, "H13": {"Vzz_1e21_V_per_m2": 3.52, "asymmetry": 0.12, "isotope": "2H", "quadrupole_coupling_size_MHz": 0.243, "highest_NQR_line_MHz": 0.19}, "H14": {"Vzz_1e21_V_per_m2": 2.61, "asymmetry": 0.08, "isotope": "2H", "quadrupole_coupling_size_MHz": 0.18, "highest_NQR_line_MHz": 0.138}, "O1": {"Vzz_1e21_V_per_m2": -15.7, "asymmetry": 0.98, "isotope": "17O", "quadrupole_coupling_size_MHz": 9.7, "highest_NQR_line_MHz": 2.58}, "O2": {"Vzz_1e21_V_per_m2": -15.5, "asymmetry": 0.94, "Vzz_axis": "at 86° to the line to its nearest atom, an H", "isotope": "17O", "quadrupole_coupling_size_MHz": 9.62, "highest_NQR_line_MHz": 2.57}, "O3": {"Vzz_1e21_V_per_m2": -16.0, "asymmetry": 0.96, "Vzz_axis": "at 88° to the line to its nearest atom, an H", "isotope": "17O", "quadrupole_coupling_size_MHz": 9.88, "highest_NQR_line_MHz": 2.63}, "O4": {"Vzz_1e21_V_per_m2": -15.6, "asymmetry": 0.97, "isotope": "17O", "quadrupole_coupling_size_MHz": 9.69, "highest_NQR_line_MHz": 2.57}, "O5": {"Vzz_1e21_V_per_m2": -15.4, "asymmetry": 0.95, "Vzz_axis": "at 86° to the line to its nearest atom, an H", "isotope": "17O", "quadrupole_coupling_size_MHz": 9.56, "highest_NQR_line_MHz": 2.55}}}, "ground_state": {"method": "r²SCAN+rVV10", "program": "dft", "energy_above_hull_meV_per_atom": 156, "magnetic_order": "none"}, "notes_on_the_results": {"notes": ["By Löwdin's projections, O1's p orbital along the axis of Vzz holds 1.92 electrons, and the two across it 1.50 each on average; O3's p orbital along the axis of Vzz holds 1.91 electrons, and the two across it 1.50 each on average; O4's p orbital along the axis of Vzz holds 1.92 electrons, and the two across it 1.50 each on average. These counts move charge from anions to cations, so they compare only between sites with like neighbours, and to about 0.03 electron. In our tests such counts followed large changes of a gradient, but not always those of about 10%.", "Where the asymmetry is near 1, Vzz's sign and axis say little.", "The remaining notes are on the crystal's structure and ground state.", "Its volume ends 6% smaller than in the measured structure from which it began. The calculation leaves out thermal and zero-point expansion.", "Another structure of this formula, a measured one (COD 2014866) in space group C2, made of separate C₆H₁₂O₄ and H₂O groups, lies 33 meV per atom below the crystal."]}, "run_times": {"this_property": ["r²SCAN+rVV10 single point with electric field gradients (50 atoms, 112 k-points): 35 s on 16 vCPUs (Intel Xeon).", "r²SCAN+rVV10 single point (50 atoms, 112 k-points): 26 s on 16 vCPUs (Intel Xeon).", "Together these used 16 vCPU-minutes."]}}